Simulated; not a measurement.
{"formula": "Ba2V2Te2O11", "space_group": "P2_1/m", "property": "Bader charges", "method": {"name": "r²SCAN, with Bader's analysis of the density", "program": "our DFT code", "known_error": "In our tests on over 100 crystals, our DFT code's and VASP's mean charges of an element differed by 0.01 e in the median, and by about 0.3 e at most, in perchlorates, where our DFT code's match a calculation with all the electrons."}, "notes": ["Sites are numbered by element in the order of the structure's list, and are given only where an element's atoms differ by 0.05 e or more.", "A Bader charge is not an oxidation state: in a salt it's usually smaller, and in an alloy it also counts how the atoms share the space.", "Our own script averages the atoms' charges, and gives any maximum of the density on a bond between two like atoms of a non-metal or metalloid to those atoms.", "The values leave out spin–orbit coupling.", "The remaining notes are on the crystal's structure and ground state.", "In our tests on thirteen oxides of pentavalent V, the gap in r²SCAN was from 13% narrower than the measured one to 30% wider, and more often wider."], "structure": {"cell": {"a": 7.525, "b": 7.684, "c": 9.629, "beta": 93.81}, "sites": [["Ba", "2e", 0.1313, 0.25, 0.3556], ["Ba", "2e", 0.8662, 0.25, 0.9275], ["V", "2e", 0.3887, 0.25, 0.0754], ["V", "2e", 0.6854, 0.25, 0.5131], ["Te", "4f", 0.289, 0.0359, 0.7382], ["O", "2e", 0.1959, 0.25, 0.6464], ["O", "2e", 0.3385, 0.25, 0.8896], ["O", "2e", 0.4846, 0.25, 0.4346], ["O", "2e", 0.6145, 0.25, 0.1175], ["O", "2e", 0.6787, 0.25, 0.6832], ["O", "4f", 0.082, 0.5195, 0.8195], ["O", "4f", 0.1949, 0.5676, 0.5507], ["O", "4f", 0.2957, 0.0751, 0.1422]], "relaxed_in": "r²SCAN", "starting_structure": "a measured one from the Crystallography Open Database"}, "values": {"mean_charges_e": {"Ba": 1.7, "V": 2.22, "Te": 2.4, "O": -1.15}, "charges_of_unlike_sites_e": {"O1": -1.23, "O2": -1.22, "O3": -1.01, "O4": -1.14, "O5": -1.01, "O6": -1.26, "O7": -1.19, "O8": -1.06}, "mean_basin_volumes_Å3": {"Ba": 25.0, "V": 7.7, "Te": 17.0, "O": 16.2}}, "ground_state": {"method": "r²SCAN", "program": "our DFT code", "energy_above_hull_meV_per_atom": 2, "magnetic_order": "none"}, "run_times": {"this_property": ["Our DFT code, r²SCAN single point with Bader charges (34 atoms, 72 k-points): 24 s on 16 vCPUs (AMD EPYC)."]}}